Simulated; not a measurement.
{"formula": "Cs3Bi(PO4)2", "space_group": "P-3m1", "property": "electric field gradients and quadrupole couplings", "method": {"name": "r²SCAN", "program": "dft", "known_error": "In our tests on 74 crystals, 83 quadrupole couplings of various elements lay typically 10% from the measured ones, and within 25% four times in five, though small ones can be far off."}, "notes": ["The gradients are for atoms at rest. Vzz is the tensor's principal value of largest size. A coupling is the size of eQVzz/h, for the isotope's tabulated quadrupole moment Q (Stone, IAEA, INDC(NDS)-0833, 2021, and for Bi arXiv:2503.19488). A site's number counts its element's sites in the structure's order. The gradients are calculated with harder PAW data than usual, which can change the gradients at elements other than Bi by about a tenth.", "Spin–orbit coupling is left out, which can move the gradients at and beside Bi. In our tests it moved some heavy elements' by next to nothing, and Bi's in Bi₂Se₃ by over half.", "The remaining notes are on the crystal's structure and ground state.", "With spin–orbit coupling a gap in r²SCAN is usually too narrow, so it needn't be nearer the real one than the gap without."], "structure": {"cell": {"a": 5.862, "c": 8.64}, "sites": [["Cs", "1a", 0, 0, 0], ["Cs", "2d", "1/3", "2/3", 0.2316], ["Bi", "1b", 0, 0, 0.5], ["P", "2d", "1/3", "2/3", 0.7167], ["O", "2d", "1/3", "2/3", 0.893], ["O", "6i", 0.1888, 0.8112, 0.6571]], "relaxed_in": "r²SCAN", "starting_structure": "a calculated one, made by putting other elements into a structure from the Materials Project or the Crystallography Open Database and relaxing it with the learned potential PET-OMat"}, "values": {"sites": {"Cs1": {"Vzz_1e21_V_per_m2": 0.195, "asymmetry": 0.0, "isotope": "133Cs", "quadrupole_coupling_size_MHz": 0.016, "highest_NQR_line_MHz": 0.003}, "Cs2": {"Vzz_1e21_V_per_m2": 1.25, "asymmetry": 0.0, "isotope": "133Cs", "quadrupole_coupling_size_MHz": 0.103, "highest_NQR_line_MHz": 0.022}, "Bi": {"Vzz_1e21_V_per_m2": 14.0, "asymmetry": 0.0, "Vzz_axis": "along c", "isotope": "209Bi", "quadrupole_coupling_size_MHz": 143, "highest_NQR_line_MHz": 23.8}, "P": {"Vzz_1e21_V_per_m2": -2.13, "asymmetry": 0.0}, "O1": {"Vzz_1e21_V_per_m2": 7.48, "asymmetry": 0.0, "isotope": "17O", "quadrupole_coupling_size_MHz": 4.63, "highest_NQR_line_MHz": 1.39}, "O2": {"Vzz_1e21_V_per_m2": 10.2, "asymmetry": 0.04, "isotope": "17O", "quadrupole_coupling_size_MHz": 6.32, "highest_NQR_line_MHz": 1.9}}}, "ground_state": {"method": "r²SCAN", "program": "dft", "energy_above_hull_meV_per_atom": 17, "magnetic_order": "none"}, "notes_on_the_results": {"notes": ["By Löwdin's projections, Bi's p orbital along the axis of Vzz holds 0.41 electrons, and the two across it 0.46 each on average. These counts move charge from anions to cations, so they compare only between sites with like neighbours, and to about 0.03 electron. In our tests an imbalance of under 0.2 electron followed the gradient poorly.", "The remaining notes are on the crystal's structure and ground state.", "The crystal lies 17 meV per atom above another structure of this formula, one built by analogy with a form of Cs₃GdP₂O₈, in space group P2_1.", "Without spin–orbit coupling, a wide gap in r²SCAN of an oxide of Bi is typically within about 10% of the measured edge of absorption."]}, "run_times": {"this_property": ["r²SCAN single point with electric field gradients (14 atoms, 240 k-points, 800 eV cutoff): 59 s on 4 vCPUs (Intel Xeon).", "r²SCAN single point (14 atoms, 240 k-points): 30 s on 4 vCPUs (Intel Xeon).", "Together these used 5.9 vCPU-minutes."]}}